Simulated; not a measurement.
{"property": "migration barrier of a dopant or an impurity", "host": "SiGe", "host_structure": "ordered zinc-blende", "guest": "Br", "defect": "interstitial Br", "charge": -1, "unpaired_electrons": 0, "choice_of_charge": "A rough first look in r²SCAN tried the charges +1 and −1. This one was taken as the usual ion. It needn't be the stable one at a given Fermi level.", "definition": "The highest point of the lowest path that was found on which the guest can travel without end in at least one direction, counted from the defect's lowest form (a form is a relaxed local minimum), at a fixed charge and spin. As for diffusion in equilibrium, the path needn't pass through that form, though a guest that starts there has to get out of it first. The guest may take a host atom's site while that atom stays beside it (within 3.3 Å for the lowest form, unless the path has a lower one, and about 4.7 Å on the way, or 0.3 Å more in the larger cell). It leaves out the energy to form the defect, and any trapping at others.", "method": "Plane-wave PAW DFT in our DFT code, on the host's r²SCAN lattice, with the supercell fixed and all atoms free. Forms were relaxed from many starts and joined by climbing-image elastic bands, in r²SCAN at 420 eV, in 64 sites with 2×2×2 k-points. The search then went on from its low forms and hops in 216 sites with one mean-value k-point. In all it took 102 relaxations and 102 bands in r²SCAN. r²SCAN's barrier is from single points on the deciding structures, at 520 eV with 2×2×2 k-points. HSE06's adds to each of those the change from r²SCAN to HSE06 in the 64-site cell, where both relaxed the forms and the bands. HSE06 had no search of its own. The barrier has no spin polarisation. Single points at 420 eV, with the searches' k-points, then tested the lowest form and the highest saddle against r²SCAN's triplet and, if that lay under 2.5 eV above, against a start with opposite spins. Warnings about magnetism can come from those. A charged cell has a uniform background, and no correction, which would nearly cancel in a barrier. There is no zero-point, thermal, spin–orbit or added dispersion term.", "known_errors": "Against measured barriers of interstitials, r²SCAN missed 13 in covalent semiconductors, mostly silicon, by 0.11 eV on average (at worst 0.75 too low); 5 of H, Li and He in TiO₂, SnO₂ and In₂O₃ by 0.42 eV on average (at worst 1.15 too low); and 10 loosely measured ones, most in nitrides, by 0.43 eV on average (at worst 1.15 too low). HSE06 did about as well. None was of a halogen or in HfO₂, ZrO₂ or Al₂O₃, and a measured barrier can include trapping or be along a harder direction. The search can miss a lower form or path. A second one, with other random starts and twice the effort, moved 3 of 97 barriers by over 0.1 eV. VASP, on the same structures, came within 0.02 eV of 18 r²SCAN barriers of closed-shell defects in hosts with a gap, on average, and 0.11 at worst.", "migration_barrier_eV": {"r2SCAN": 1.33, "HSE06": 1.39}, "r2SCAN_barrier_is_for_travel": "in all three dimensions", "directions": {"about": "These are r²SCAN's as relaxed, and those by extent count from form A. Directions and planes are in the conventional cell, and stand for their equivalents, which together may span more dimensions than one path does. All but the lowest had a lighter search, and so are upper bounds.", "r2SCAN_barriers_by_extent_of_travel_eV": {"in all three dimensions": 1.28}}, "path": {"about": "Structures and energies here are r²SCAN's as relaxed, before the final single points, and energies count from form A. A letter stands for all of a form's copies by symmetry, and a hop may be taken either way. Up to five of the lowest forms are listed, with those on the path. Other atoms than those named may lie well off their sites.", "forms": {"A": {"r2SCAN_energy_eV": 0.0, "is": "Br between the sites. Nearest to the guest are 1 Ge at 2.42 Å, 1 Si at 2.47 Å, 1 Ge at 2.88 Å and 1 Si at 2.92 Å."}, "B": {"r2SCAN_energy_eV": 0.01, "is": "Br between the sites, with a displaced Si atom 2.6 Å from it. Nearest to the guest are 1 Ge at 2.37 Å, 1 Si at 2.61 Å and 1 Ge at 2.81 Å."}, "C": {"r2SCAN_energy_eV": 0.05, "is": "Br between the sites, with a displaced Ge atom 2.6 Å from it. Nearest to the guest are 1 Si at 2.27 Å, 1 Ge at 2.65 Å and 1 Si at 2.82 Å."}, "D": {"r2SCAN_energy_eV": 0.08, "is": "Br between the sites. Nearest to the guest are 1 Si at 2.29 Å and 1 Ge at 2.57 Å."}, "E": {"r2SCAN_energy_eV": 0.37, "is": "Br between the sites. Nearest to the guest are 1 Si at 2.32 Å and 1 Ge at 2.44 Å."}, "F": {"r2SCAN_energy_eV": 0.69, "is": "Br between the sites. Nearest to the guest are 1 Ge at 2.35 Å, 2 Si at 2.80 to 2.82 Å and 1 Ge at 2.92 Å."}}, "hops": [{"hop": 1, "between": ["A", "B"], "largest_moves": "Br by 0.4 Å", "r2SCAN_energies_along_it_eV": [0.0, 0.0, 0.0, 0.02, 0.03]}, {"hop": 2, "between": ["B", "D"], "largest_moves": "Si by 1.9 Å, Si by 1.1 Å and Br by 0.5 Å", "r2SCAN_energies_along_it_eV": [0.01, 0.06, 0.28, 1.28, 0.4, 0.18, 0.08], "is_the_highest": true}, {"hop": 3, "between": ["B", "D"], "largest_moves": "Si by 1.1 Å and Br by 0.6 Å", "r2SCAN_energies_along_it_eV": [0.01, 0.29, 0.22, 0.13, 0.08]}, {"hop": 4, "between": ["B", "F"], "largest_moves": "Ge by 1.4 Å and Br by 0.8 Å", "r2SCAN_energies_along_it_eV": [0.01, 0.03, 0.23, 0.84, 0.69]}, {"hop": 5, "between": ["F", "E"], "largest_moves": "Ge by 1.7 Å, Ge by 1.2 Å and Br by 0.6 Å", "r2SCAN_energies_along_it_eV": [0.69, 1.09, 0.78, 0.5, 0.41, 0.42, 0.38]}, {"hop": 6, "between": ["B", "E"], "largest_moves": "Si by 1.1 Å, Br by 1.0 Å and Si by 0.9 Å", "r2SCAN_energies_along_it_eV": [0.02, 0.02, 0.05, 0.18, 0.42, 0.37]}], "a_sequence_of_hops_that_repeats": [1, 2, 3, 4, 5, 6, 1], "at_the_highest_saddle": "Nearest to the guest are 1 Si at 2.24 Å and 2 Ge at 2.47 to 2.66 Å."}, "r2SCAN_as_relaxed_by_sites_in_the_supercell_eV": {"64": 1.36, "216": 1.28, "64, for the larger cell's form and saddle": 1.36}, "structures": {"about": "The cells are the host's r²SCAN ones. The atoms are those within 4.5 Å of the guest, in Å from it, as r²SCAN relaxed them. The saddle needn't lie beside the lowest form.", "space_group": "F-43m (216)", "conventional_cell_ang": [[5.545, 0.0, 0.0], [0.0, 5.545, 0.0], [0.0, 0.0, 5.545]], "supercell_ang": [[0.0, 0.0, 16.635], [16.635, 0.0, 0.0], [0.0, 16.635, 0.0]], "lowest_form": ["Br 0.00 0.00 0.00", "Ge -1.88 -1.33 0.75", "Si 0.82 1.37 -1.89", "Ge 1.75 2.28 0.19", "Si 0.06 -2.31 1.78", "Ge 1.64 -0.72 -2.74", "Si -2.81 0.62 1.72", "Si 2.90 0.68 1.58", "Ge 1.49 -0.75 2.97", "Ge -1.30 2.11 -2.65", "Si 2.86 -2.09 -1.19", "Si 0.15 3.42 1.55", "Si -2.77 -2.24 -1.23", "Ge -1.26 2.00 2.94", "Ge 1.46 -3.49 0.21", "Ge 4.27 -0.72 0.19", "Si 0.12 0.63 4.36", "Si -2.65 3.41 -1.18", "Si 0.13 -2.10 -3.97"], "highest_saddle": ["Br 0.00 0.00 0.00", "Si 0.28 -0.08 2.22", "Ge -1.62 1.78 -0.55", "Ge 1.96 -1.79 0.14", "Si -2.58 -0.17 -1.56", "Si 0.34 2.74 -1.52", "Ge -0.99 -1.61 -2.70", "Si 0.46 -3.01 -1.31", "Ge 1.77 1.16 -2.69", "Si 3.17 -0.27 -1.30", "Ge -1.08 -1.77 3.03", "Si -2.35 2.53 1.55", "Ge 1.96 1.27 3.01", "Si -2.37 -2.97 1.42", "Ge -3.76 -1.54 0.04", "Si 0.38 -0.21 -4.09", "Ge 1.71 3.94 0.05", "Si 3.16 2.56 1.41", "Ge -0.97 -4.37 0.06"]}, "warnings_in_any_run_including_those_set_aside": {"cutoff_below_recommended": "The cutoff of 420 eV is below the recommended 500 eV.", "neb_end_point": "The last end point has a residual force of 0.158 eV/Å, so the barrier from this end point is underestimated.", "lost_moment": "An atom or the cell lost its initial magnetic moment.", "barrier_in_doubt": "The path is highest at an end point, so it has no barrier, to the accuracy of force_tolerance.", "gap_may_close": "The band gap may be spurious or overestimated because this calculation uses exact exchange with too few k-points."}, "run_times": ["a first look at one charge, with several r²SCAN relaxations side by side, in our DFT code (65 atoms): 411 s on 16 vCPUs (AMD EPYC).", "a stretch of the search, which is many r²SCAN relaxations and elastic bands, in our DFT code, 8 runs (65 to 217 atoms): 1,313 to 6,902 s each on 16 vCPUs (AMD EPYC).", "r²SCAN single point, in our DFT code, 2 runs (65 atoms): 50 to 51 s each on 16 vCPUs (AMD EPYC).", "r²SCAN single point, at the higher cutoff and on the finer mesh, in our DFT code, 7 runs (217 atoms): 302 to 378 s each on 16 vCPUs (AMD EPYC).", "relaxations in r²SCAN and then in HSE06, in our DFT code, 3 runs (65 atoms): 201 to 267 s each on 16 vCPUs (AMD EPYC).", "elastic bands in r²SCAN and then in HSE06, with their ends' relaxations, in our DFT code, 4 runs (65 atoms): 1,006 to 1,846 s each on 16 vCPUs (AMD EPYC).", "HSE06 single point, in our DFT code (65 atoms): 177 s on 16 vCPUs (AMD EPYC).", "r²SCAN single points that test a closed shell against spin-polarised states, in our DFT code (217 atoms): 820 s on 16 vCPUs (AMD EPYC).", "r²SCAN and HSE06 single points that test a closed shell against spin-polarised states, in our DFT code, 2 runs (65 atoms): 1,023 to 1,517 s each on 16 vCPUs (AMD EPYC)."]}